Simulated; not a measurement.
{"material": "I4/mmm In(101) on P3₁21 GeO₂(10-10)", "family": "metals on semiconductors and insulators", "design": {"substrate": "GeO2 P3_121", "film": "In", "fit": 1}, "method": "One abrupt interface between two stoichiometric slabs in vacuum, at 0 K, with the film strained to the substrate. Indices are on the axes of each space group's standard setting. Each crystal was relaxed beforehand in r²SCAN+rVV10 in VASP. The learned potential PET-MAD ranked its faces and endings, and with D3 chose the arrangement, and but for magnetic metals and some other magnets set the film's thinning and inner displacements and each slab's far face, which DFT holds as they are. r²SCAN+rVV10 in our DFT code (PAW, 480 eV, dipole correction) relaxed up to 6 Å on each side of the interface, and the same atoms of each slab alone, for up to three pairs of endings. The values are those of the pair with the highest work of separation less the cost of its two cuts, which is the potential's less what the bare slabs gain in DFT. That pair's bare substrate is then looked up in a table, made once beforehand, of the slabs that this library's calculations relaxed for the same cut of that face. The lowest in the same cell and on the same k-mesh is taken, unless one on another mesh, or in a smaller cell that tiles this one, is clearly lower. Any with more paired anions is passed over. The table's slab is run as it stands, in this cell and on this k-mesh, and here it's 0.56 J/m² lower than the search's own. So the work of separation, the substrate's bare levels and the dipole are that slab's. The bare film is the search's own, and may not be its lowest. The field that carries the joined cell's band edges to the interface is still fitted with the search's own slab. Band edges are those of the unstrained bulk crystals in HSE06, plus any spin–orbit shift, lined up by the atoms' potentials in each slab's middle, and followed to the interface along any field there. The spin–orbit shifts of GeO₂ are from r²SCAN in VASP.", "check_against_measurements": {"summary": "The barriers were compared with published measurements on 249 pairs, whatever face was measured and with a pair's two barriers related by its measured gap, and were 0.45 eV off for electrons and 0.53 for holes (root mean square), with the largest misses on wide gaps. Their differences between two substrates under one metal beat predicting none, though for electrons only narrowly without the gaps of over 5 eV, but those between two metals on one substrate didn't: they were 0.44 eV off against 0.38, though 70% of those measured at 0.2 eV or more had the right sign. The works were compared with those of 62 pairs, mostly from liquid drops on ceramics or glass and then raised by 28% (the median by which the solid metals' calculated surface energies exceed their liquids' measured surface tensions), and were 0.76 J/m² too high on average, most of all on nitrides, SiC and diamond, and their differences were worse than predicting none (1.04 against 0.54 J/m²). The dipole is unchecked. Where two metals' barriers were calculated to differ by 0.65 eV or more, the measured difference was typically a third of that, so a ranking of metals is the calculation's, and may not hold in real contacts. The 25 electron barriers that were calculated at 0.6 eV or less, with 1.5 eV or more for holes, were 0.5 eV too low on average. About a fifth of the library was added after this comparison: most of its magnets, ordered alloys and semimetals, every crystal of over 24 atoms, and those with Pr, Nd or a noble gas. Eleven electron barriers with those metals, seven of them Cr's, were then 0.77 eV off, or 0.43 without Cr on BN, which was 2.2 eV too low. Three more were stopped unfinished.", "properties": {"electron barrier": {"bar": "missed, with an error in a change of substrate of 0.63 eV, against a bar of 0.40 and 1.31 for predicting no change", "least_change_taken_as_resolved": "0.65 eV"}, "hole barrier": {"bar": "missed, with an error in a change of substrate of 0.80 eV, against a bar of 0.40 and 1.71 for predicting no change", "least_change_taken_as_resolved": "0.8 eV"}}, "failed": {"a barrier's change between two metals on one substrate": "an error of 0.44 eV, against a bar of 0.40 and 0.38 for predicting no change", "work of separation": "an error in a change of 1.04 J/m², against a bar of 0.45 and 0.54 for predicting no change"}}, "known_limit": "Against measurements of liquid metals on crystals with a gap, this method's works of separation did worse than predicting no change. They are those of ideal, clean faces, and can be many times the measured ones, above all on diamond, SiC and nitrides.", "warnings": ["Nothing tests how far the two crystals would react in time, or whether this interface could be grown. Other faces, endings or oxygen contents can give very different values."], "caution": "Some of these results are doubtful; see the notes after them.", "substrate": {"formula": "GeO2", "space_group": "P3_121", "lattice_lengths_A": [4.927, 4.927, 5.651], "face": "(10-10)", "cells_in_the_ending": 1, "outer_planes_before_relaxing": "O, GeO at 0.5 Å, GeO at 1.2 Å, O at 1.6 Å", "on_the_relaxed_bare_face": "each element's outermost atom lies at a depth of 0.0 Å for O and 0.6 Å for Ge", "hse06_gap_eV": 5.43, "r2scan_rvv10_gap_without_spin_orbit_coupling_eV": 4.14, "spin_orbit_coupling_included": true, "bare_ionisation_energy_eV": 9.72, "bare_electron_affinity_eV": 4.28}, "film": {"formula": "In", "space_group": "I4/mmm", "lattice_lengths_A": null, "face": "(101)", "cells_in_the_ending": 1, "outer_planes_before_relaxing": "In, In at 2.7 Å", "note": "The lattice lengths are the unstrained crystal's, and the bare levels the strained film's.", "bare_work_function_eV": 3.96}, "fit": null, "values": {"electron_barrier_eV": 1.79, "hole_barrier_eV": 3.64, "work_of_separation_J_per_m2": 0.97, "shortest_distance_across_A": 2.2, "interface_dipole_eV": -2.12}, "standard_errors": {}, "definitions": {"electron_barrier_eV": "The substrate's conduction edge less the Fermi level.", "hole_barrier_eV": "The Fermi level less the substrate's valence edge.", "work_of_separation_J_per_m2": "The energy to part the interface into two relaxed slabs, with the film still strained.", "shortest_distance_across_A": "The shortest distance between an atom of the substrate and one of the film.", "interface_dipole_eV": "How far joining raises the film's levels against the substrate's, from where a common vacuum level puts them."}, "search": ["the learned potential PET-MAD, with D3's dispersion, relaxed 64 placings of 2 pairs of endings, and has a work of separation of 1.73 J/m² for this one, against its own bare slabs", "GeO₂ ends, before relaxing and in one cell of its face, in O, GeO at 0.5 Å, GeO at 1.2 Å, O at 1.6 Å"], "other_endings": ["with GeO₂ ending in O, Ge at 0.4 Å, O at 0.7 Å, O at 1.7 Å, the search's own cells rank 1.36 J/m² behind in the same DFT, and that pair was taken no further"], "bonding": "shortest distance across 2.20 Å (In–O, the film's atom first); contacts within 1.17 times their covalent radii and 0.7 Å of both atoms' shortest: In–O 7.2 per nm² at 2.20–2.28 Å, In–Ge 3.6 per nm² at 2.63–2.68 Å", "structure": {"cell_A": [[0.0, 5.651, 0.0], [-9.855, 0.0, 0.0], [0.0, 0.0, 46.08]], "symbols": "O Ge O O O Ge Ge O O O Ge O O O Ge Ge O O O Ge O O O Ge Ge O O O Ge O O O Ge Ge O O O Ge O O O Ge Ge O O O Ge O O O Ge Ge O O O Ge O O O Ge Ge O O O Ge O O O Ge Ge O O O Ge O O O Ge Ge O O O Ge O O O Ge Ge O O In In In In In In In In In In In In In In In In In In In In In In In In In In In In In In", "substrate_atoms": 90, "positions_from_the_learned_potential_A": [[-1.49, 0.48, 6.57], [-5.71, 1.82, 7.47], [-0.94, 3.28, 6.54], [-4.06, 1.38, 7.82], [-3.21, 4.32, 7.95], [-1.56, 4.62, 7.46], [-4.01, 5.58, 8.84], [-0.71, 4.97, 8.99], [-1.47, 2.23, 9.01], [-3.31, 0.4, 10.34], [-2.27, 1.8, 10.49], [-3.22, 3.22, 10.84], [-1.17, 1.4, 11.79], [-0.56, 4.26, 12.15], [-3.83, 3.77, 12.38], [-1.36, 0.0, 12.84], [-3.02, 5.16, 13.07], [-3.63, 2.37, 13.42], [-0.74, 0.49, 14.39], [-4.66, 1.88, 14.74], [-0.74, 3.28, 15.09], [-3.63, 1.4, 16.06], [-3.02, 4.26, 16.41], [-1.36, 3.77, 16.65], [-3.83, 0.0, 17.1], [-0.56, 5.16, 17.34], [-1.17, 2.37, 17.69], [-3.2, 0.49, 18.66], [-2.2, 1.88, 19.01], [-3.2, 3.28, 19.36], [-1.17, 1.4, 20.33], [-0.56, 4.26, 20.68], [-3.83, 3.77, 20.92], [-1.36, 0.0, 21.36], [-3.01, 5.15, 21.61], [-3.63, 2.38, 21.98], [-0.73, 0.46, 22.92], [-4.6, 1.8, 23.29], [-0.73, 3.13, 23.89], [-3.52, 1.32, 24.58], [-2.93, 4.22, 25.23], [-1.24, 3.81, 25.39], [-3.68, 0.09, 25.82], [-0.44, 5.34, 25.83], [-1.01, 2.8, 26.82], [-6.41, 0.48, 6.57], [-0.78, 1.82, 7.47], [-5.86, 3.28, 6.54], [-8.99, 1.38, 7.82], [-8.13, 4.32, 7.95], [-6.49, 4.62, 7.46], [-8.94, 5.58, 8.84], [-5.63, 4.97, 8.99], [-6.39, 2.23, 9.01], [-8.24, 0.4, 10.34], [-7.2, 1.8, 10.49], [-8.15, 3.22, 10.84], [-6.1, 1.4, 11.79], [-5.49, 4.26, 12.15], [-8.75, 3.77, 12.38], [-6.29, 0.0, 12.84], [-7.95, 5.16, 13.07], [-8.56, 2.37, 13.42], [-5.66, 0.49, 14.39], [-9.59, 1.88, 14.74], [-5.66, 3.28, 15.09], [-8.56, 1.4, 16.06], [-7.95, 4.26, 16.41], [-6.29, 3.77, 16.65], [-8.75, 0.0, 17.1], [-5.49, 5.16, 17.34], [-6.1, 2.37, 17.69], [-8.13, 0.49, 18.66], [-7.13, 1.88, 19.01], [-8.13, 3.28, 19.36], [-6.1, 1.4, 20.33], [-5.49, 4.26, 20.68], [-8.75, 3.77, 20.92], [-6.29, 5.65, 21.36], [-7.94, 5.15, 21.61], [-8.61, 2.4, 21.99], [-5.62, 0.44, 22.91], [-9.57, 1.82, 23.31], [-5.62, 3.15, 23.76], [-8.39, 1.28, 24.48], [-7.91, 4.1, 25.15], [-6.21, 3.7, 25.28], [-8.55, 0.04, 25.71], [-5.46, 5.25, 25.8], [-5.89, 2.64, 26.65], [-9.13, 0.64, 39.54], [-7.47, 5.36, 36.8], [-9.09, 4.43, 34.1], [-8.82, 0.94, 31.45], [-9.02, 2.92, 28.16], [-5.85, 0.64, 39.54], [-4.18, 5.36, 36.8], [-5.8, 4.43, 34.1], [-5.8, 0.9, 30.4], [-5.51, 3.68, 28.61], [-7.49, 3.46, 39.54], [-5.83, 2.54, 36.8], [-7.44, 1.6, 34.1], [-7.33, 3.8, 31.28], [-6.71, 0.77, 27.49], [-2.56, 0.64, 39.54], [-0.9, 5.36, 36.8], [-2.52, 4.43, 34.1], [-2.59, 0.68, 31.44], [-2.38, 3.16, 28.54], [-4.2, 3.46, 39.54], [-2.54, 2.54, 36.8], [-4.16, 1.6, 34.1], [-4.15, 3.49, 31.56], [-3.32, 0.41, 28.42], [-0.92, 3.46, 39.54], [-9.11, 2.54, 36.8], [-0.88, 1.6, 34.1], [-0.82, 3.52, 31.3], [-0.31, 0.05, 28.91]], "relaxed_positions_A": [[-1.49, 0.48, 6.57], [-5.71, 1.82, 7.47], [-0.94, 3.28, 6.54], [-4.06, 1.38, 7.82], [-3.21, 4.32, 7.95], [-1.56, 4.62, 7.46], [-4.01, 5.58, 8.84], [-0.71, 4.97, 8.99], [-1.47, 2.23, 9.01], [-3.31, 0.4, 10.34], [-2.27, 1.8, 10.49], [-3.22, 3.22, 10.84], [-1.17, 1.4, 11.79], [-0.56, 4.26, 12.15], [-3.83, 3.77, 12.38], [-1.36, 0.0, 12.84], [-3.02, 5.16, 13.07], [-3.63, 2.37, 13.42], [-0.74, 0.49, 14.39], [-4.66, 1.88, 14.74], [-0.74, 3.28, 15.09], [-3.63, 1.4, 16.06], [-3.02, 4.26, 16.41], [-1.36, 3.77, 16.65], [-3.83, 0.0, 17.1], [-0.56, 5.16, 17.34], [-1.17, 2.37, 17.69], [-3.2, 0.49, 18.66], [-2.2, 1.88, 19.01], [-3.2, 3.28, 19.36], [-1.17, 1.4, 20.33], [-0.56, 4.26, 20.68], [-3.83, 3.77, 20.92], [-1.36, 0.0, 21.37], [-3.02, 5.16, 21.6], [-3.61, 2.37, 21.95], [-0.73, 0.47, 22.92], [-4.58, 1.81, 23.29], [-0.75, 3.16, 23.82], [-3.52, 1.35, 24.59], [-2.96, 4.26, 25.18], [-1.27, 3.83, 25.34], [-3.7, 0.1, 25.84], [-0.44, 5.33, 25.8], [-1.06, 2.79, 26.75], [-6.41, 0.48, 6.57], [-0.78, 1.82, 7.47], [-5.86, 3.28, 6.54], [-8.99, 1.38, 7.82], [-8.13, 4.32, 7.95], [-6.49, 4.62, 7.46], [-8.94, 5.58, 8.84], [-5.63, 4.97, 8.99], [-6.39, 2.23, 9.01], [-8.24, 0.4, 10.34], [-7.2, 1.8, 10.49], [-8.15, 3.22, 10.84], [-6.1, 1.4, 11.79], [-5.49, 4.26, 12.15], [-8.75, 3.77, 12.38], [-6.29, 0.0, 12.84], [-7.95, 5.16, 13.07], [-8.56, 2.37, 13.42], [-5.66, 0.49, 14.39], [-9.59, 1.88, 14.74], [-5.66, 3.28, 15.09], [-8.56, 1.4, 16.06], [-7.95, 4.26, 16.41], [-6.29, 3.77, 16.65], [-8.75, 0.0, 17.1], [-5.49, 5.16, 17.34], [-6.1, 2.37, 17.69], [-8.13, 0.49, 18.66], [-7.13, 1.88, 19.01], [-8.13, 3.28, 19.36], [-6.1, 1.4, 20.33], [-5.49, 4.26, 20.68], [-8.75, 3.77, 20.92], [-6.28, 5.65, 21.37], [-7.94, 5.16, 21.6], [-8.6, 2.39, 21.96], [-5.61, 0.45, 22.91], [-9.58, 1.85, 23.31], [-5.6, 3.17, 23.69], [-8.41, 1.33, 24.49], [-7.91, 4.13, 25.0], [-6.22, 3.73, 25.21], [-8.55, 0.02, 25.67], [-5.48, 5.27, 25.77], [-5.94, 2.66, 26.58], [-9.01, 0.4, 39.64], [-7.34, 5.13, 36.89], [-8.96, 4.19, 34.19], [-8.74, 0.96, 31.46], [-9.11, 2.9, 28.14], [-5.72, 0.4, 39.64], [-4.06, 5.13, 36.89], [-5.68, 4.19, 34.19], [-5.77, 0.9, 30.27], [-5.59, 3.67, 28.58], [-7.36, 3.22, 39.64], [-5.7, 2.3, 36.89], [-7.32, 1.36, 34.19], [-7.24, 3.83, 31.39], [-6.8, 0.84, 27.46], [-2.44, 0.4, 39.64], [-0.77, 5.13, 36.89], [-2.39, 4.19, 34.19], [-2.49, 0.57, 31.53], [-2.43, 3.15, 28.48], [-4.08, 3.22, 39.64], [-2.42, 2.3, 36.89], [-4.04, 1.36, 34.19], [-4.05, 3.34, 31.63], [-3.32, 0.38, 28.47], [-0.79, 3.22, 39.64], [-8.99, 2.3, 36.89], [-0.75, 1.36, 34.19], [-0.72, 3.5, 31.24], [-0.32, 0.08, 28.88]], "largest_force_eV_per_A": 0.049}, "notes_on_the_results": {"warnings": ["The joined cell has rearranged, moving an atom of In in In by 1.8 Å, and another search could end elsewhere.", "Alone, the slab of GeO₂ has rearranged, moving an atom of O by 2.2 Å. Its bare levels are that slab's, and the work is measured against it.", "The calculated cell of In differs in shape from its measured one by over 5%, so the fit and the strains may not be the real crystal's.", "In the joined cell, through much of the slab of In, some distances between neighbours have changed by about 0.4 Å beyond any strain, so it may no longer have the structure that is named.", "The method joins the film to the table's slab again only where under 0.5 J/m² of work is left, so this joined cell is the search's own, and may not be the lowest. A lower one would have a higher work, and could have another line-up and dipole.", "The comparison with measurements had each search's own bare slabs and joined cell, so it doesn't test a work that is found this way."], "why_null": "Values of lattice_lengths_A and fit that aren't known to be sound are left out."}, "run_times": ["structure search with the learned potential PET-MAD and D3 (120 atoms): 736 s on 16 vCPUs (AMD EPYC).", "r²SCAN+rVV10 potentials and edges of a bulk crystal in our DFT code (9 atoms): 4 s on 16 vCPUs (AMD EPYC).", "HSE06 band edges of a bulk crystal in our DFT code (9 atoms): 9 s on 16 vCPUs (AMD EPYC).", "r²SCAN+rVV10 relaxation of a slab in our DFT code, 5 runs (30 to 120 atoms): 30 to 366 s each on 16 vCPUs (AMD EPYC).", "r²SCAN+rVV10 single point of a slab in our DFT code, 5 runs (30 to 120 atoms): 25 to 298 s each on 16 vCPUs (AMD EPYC, Intel Xeon).", "r²SCAN+rVV10 single point of the table's slab in our DFT code (90 atoms): 89 s on 16 vCPUs (Intel Xeon).", "HSE06 band edges of GeO₂, at listed points and over the zone, in our DFT code (9 atoms): 12 s on 16 vCPUs (Intel Xeon)."]}